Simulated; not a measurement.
{"formula": "C24H22O12P4Rb2", "space_group": "P-1", "property": "spin–orbit splittings at the band edges", "method": {"name": "r²SCAN with spin–orbit coupling", "program": "dft", "known_error": "In our tests on 11 semiconductors with no atom heavier than tellurium, r²SCAN's split-off energies were typically 5% under the measured ones (in Carrier and Wei, arXiv:cond-mat/0403409), while its gaps are usually too narrow, and its spin splittings have had only one test against measurement (Sakano et al., arXiv:1205.3005)."}, "notes": ["The bands, and so the gap, were made self-consistent with spin–orbit coupling, with no atom moved.", "The crystal has an inversion, which with time reversal keeps every level twofold, so no band's spins are split.", "Coordinates of k are in the reciprocal axes of the conventional cell.", "The remaining notes are on the crystal's structure and ground state.", "The gap in r²SCAN+rVV10 is typically 20 to 30% too narrow, by our tests."], "structure": {"cell": {"a": 5.887, "b": 7.544, "c": 15.11, "alpha": 102.46, "beta": 93.81, "gamma": 93.28}, "sites": [["Rb", "2i", 0.2193, 0.2278, 0.486], ["H", "2i", -0.0378, 0.5402, 0.3561], ["H", "2i", 0.033, 0.4721, 0.1792], ["H", "2i", 0.1136, 0.0267, 0.2672], ["H", "2i", 0.1346, 0.3814, 0.0238], ["H", "2i", 0.2407, 0.928, 0.1169], ["H", "2i", 0.217, 0.3092, 0.9004], ["H", "2i", 0.3173, 0.2232, 0.7457], ["H", "2i", 0.3451, 0.8558, 0.9972], ["H", "2i", 0.4045, 1.0085, 0.617], ["H", "2i", 0.4738, 0.7607, 0.8453], ["H", "2i", 0.4318, 0.4341, 0.3628], ["C", "2i", 0.0108, 0.0518, 0.2094], ["C", "2i", 0.04, 0.9717, 0.954], ["C", "2i", 0.0838, 0.9964, 0.1231], ["C", "2i", 0.1905, 0.8595, 0.778], ["C", "2i", 0.198, 0.5203, 0.162], ["C", "2i", 0.2423, 0.8834, 0.9403], ["C", "2i", 0.2568, 0.4692, 0.0731], ["C", "2i", 0.3167, 0.8285, 0.854], ["C", "2i", 0.349, 0.6324, 0.2287], ["C", "2i", 0.3821, 0.3595, 0.8848], ["C", "2i", 0.4397, 0.3087, 0.796], ["C", "2i", 0.4682, 0.5277, 0.0474], ["P", "2i", 0.2769, 0.775, 0.6661], ["P", "2i", 0.2819, 0.6985, 0.3447], ["O", "2i", 0.0179, 0.668, 0.3453], ["O", "2i", 0.1094, 0.6207, 0.6162], ["O", "2i", 0.2536, 0.9331, 0.6128], ["O", "2i", 0.3617, 0.8934, 0.3849], ["O", "2i", 0.3981, 0.5716, 0.3993], ["O", "2i", 0.4752, 0.2681, 0.3258]], "relaxed_in": "r²SCAN+rVV10", "starting_structure": "a measured one from the Crystallography Open Database"}, "values": {"r²SCAN_gap_without_the_coupling_eV": 3.23, "r²SCAN_gap_with_the_coupling_eV": 3.23, "valence_top_at": "zone-boundary point k = (0.5, −0.5, 0.5)", "conduction_bottom_at": "near k = (0.42, 0.17, −0.58)", "valence_spin_splitting_meV": 0, "valence_spin_splitting_coefficient_α_eV_Å": 0, "conduction_spin_splitting_meV": 0, "conduction_spin_splitting_coefficient_α_eV_Å": 0}, "ground_state": {"method": "r²SCAN+rVV10", "program": "dft", "energy_above_hull_meV_per_atom": 110, "magnetic_order": "none"}, "notes_on_the_results": {"notes": ["Without the coupling, neither edge is a threefold level that lies clear of the other bands, so no split-off energy is given."]}, "run_times": {"this_property": ["r²SCAN single point, 2 runs (64 atoms): 10 s (18 k-points) and 22 s (60 k-points) on 16 vCPUs (AMD EPYC).", "r²SCAN single point with band energies, 3 runs (64 atoms, 18 k-points): from 13 s (bands at 15 k-points) to 37 s (bands at 82 k-points) on 16 vCPUs (AMD EPYC), summing to 82 s.", "r²SCAN+SOC single point with band energies (64 atoms, 18 k-points, with a search for the band edges over many further k-points): 48 s on 16 vCPUs (AMD EPYC).", "Together these used 43 vCPU-minutes."]}}